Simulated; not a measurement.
{"formula": "Mg2V2O7", "space_group": "P-1", "property": "core-level binding energy in X-ray photoemission", "of": {"line": "V 2p3/2"}, "method": {"name": "HSE06 without the valence electrons' spin–orbit coupling, with a core electron taken out of one atom in a supercell of 88 atoms, and the valence electrons relaxed (ΔSCF)", "program": "dft", "known_error": "In our tests without moments, this calculation in HSE06 put 15 measured lines of elements past Ti too low by 0.4 to 2.8 eV, so only differences between one element's crystals should be set against measurements."}, "notes": ["The hole leaves the supercell charged. The DFT code adds 0.54 eV for its periodic images, with the electrons' permittivity of 3.5 to 4.1 that it gives in r²SCAN.", "Counted from the valence band's top, an energy tells as much of that top as of the atom's charge, and a spectrum that is counted from the Fermi level would lie higher.", "The sites of V are numbered as the structure lists them, and a value without a site is the mean over its atoms.", "The energies are the calculation's own, with no measured line to set their scale. In the supercell, the DFT code's search for a lower state of the electrons was off. Satellites, vibrations and surfaces are left out.", "The remaining notes are on the crystal's structure and ground state.", "A real form can lie above another if it is made at high pressure or temperature. DFT can also misrank two forms, as r²SCAN puts rutile above anatase, and hcp Co above bcc.", "In our tests on thirteen oxides of pentavalent V, the gap in r²SCAN was from 13% narrower than the measured one to 30% wider, and more often wider."], "structure": {"cell": {"a": 4.93, "b": 5.407, "c": 10.593, "alpha": 101.01, "beta": 102.38, "gamma": 98.56}, "sites": [["Mg", "2i", 0.012, 0.2896, 0.084], ["Mg", "2i", 0.0738, 0.2869, 0.5832], ["V", "2i", 0.3575, 0.2905, 0.8634], ["V", "2i", 0.4621, 0.1524, 0.3598], ["O", "2i", 0.1325, 0.4599, 0.7863], ["O", "2i", 0.1925, 0.0784, 0.933], ["O", "2i", 0.2095, 0.0543, 0.4379], ["O", "2i", 0.2642, 0.6147, 0.5402], ["O", "2i", 0.2929, 0.5813, 0.0449], ["O", "2i", 0.317, 0.2636, 0.2345], ["O", "2i", 0.3981, 0.1193, 0.7096]], "relaxed_in": "r²SCAN", "starting_structure": "a measured one from the Crystallography Open Database"}, "values": {"binding_energy_from_the_valence_band_top_eV": 514.22, "binding_energy_from_the_valence_band_top_by_site_eV": {"V1": 514.42, "V2": 514.01}, "counted_from": "the valence band's top"}, "ground_state": {"method": "r²SCAN", "program": "dft", "energy_above_hull_meV_per_atom": 9, "magnetic_order": "none"}, "notes_on_the_results": {"notes": ["The same calculation in plain r²SCAN gives a mean of 517.28 eV. Part of that difference is the core's own, and alike in all of the element's crystals.", "The remaining notes are on the crystal's structure and ground state.", "The crystal lies 9 meV per atom above another structure of this formula, a measured one (COD 9009746) in space group P2_1/c."]}, "run_times": {"this_property": ["HSE06 single point (22 atoms, 18 k-points): 9 s on 16 vCPUs (AMD EPYC).", "r²SCAN DFPT permittivity and Born charges with their ground state (22 atoms, 40 k-points, further k-points of its own for the field's response): 9 s on 16 vCPUs (AMD EPYC).", "pydefect, image-charge correction: 3 s on 4 vCPUs (AMD EPYC).", "HSE06 ΔSCF core-level binding energy from a ground state and a spin-polarised core-hole run, 2 runs (88 atoms, 4 k-points): 28 to 38 min each on 32 vCPUs (AMD EPYC).", "r²SCAN single point (22 atoms, 16 k-points): 6 s on 4 vCPUs (AMD EPYC).", "r²SCAN ΔSCF core-level binding energy from a ground state and a spin-polarised core-hole run, 2 runs (88 atoms, 4 k-points): 65 to 76 s each on 16 vCPUs (AMD EPYC).", "Together these used 36 vCPU-hours."]}}